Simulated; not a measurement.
{"formula": "YGaO3", "space_group": "Pnma", "property": "point defect", "of": {"defect": "Si on Ga's site"}, "method": {"name": "r²SCAN supercell at one k-point, searched from several starting structures in PBEsol, corrected for its size, and set against HSE06's band edges", "program": "VASP 6.6.1, with our DFT code for the band edges and the permittivity, and pydefect 0.10.1 for the correction", "known_error": "Twenty donors' levels were 0.15 eV from measured ones on average, but the seven deeper than 0.1 eV were 0.4 off and the worst 1.4; formation energies were 0.5 eV off for Schottky and Frenkel pairs, nearly all in halides, and a like calculation of neutral oxygen vacancies was 0.8 eV off."}, "notes": ["Charges from +1 to −1 were calculated, in a supercell of 80 atoms whose images lie 10.5 Å apart. There, at one mean-value k-point, away from Γ, VASP relaxed nine defect structures with PBEsol, and then, with r²SCAN, the best at each charge that the defect held. A relaxation stops, often at its first step in the second functional, once it is predicted to gain under 4 meV more in the first or 8 meV in the second, and that gain is counted. One that runs out of steps may have up to 50 meV left. The size correction (after Kumagai and Oba) uses a static permittivity of 17.5 to 19.9 by axis.", "The remaining notes are on the crystal's structure and ground state.", "The gap in r²SCAN is typically 20 to 30% too narrow, by our tests."], "caution": "Some of these results are doubtful; see the notes after them.", "values": {"host_band_gap_eV": 5.82, "stable_charges": [1, 0], "transition_levels": [{"charges": "+1/0", "above_valence_band_eV": 5.8, "below_conduction_band_eV": 0.02, "kind": "shallow donor"}], "formation_energy_with_fermi_level_at_valence_band_top_eV": {"+1": -2.53, "0": 3.27}, "formation_energy_with_fermi_level_in_mid_gap_eV": 0.38, "growth_for_these_energies": {"favours_the_defect": "most", "chemical_potentials_from_elements_at_0_K_eV": {"Si": -2.59, "Ga": 0.0}, "in_equilibrium_with": ["the phases into which the crystal would decompose, in its place", "elemental Ga", "solid Y₃Ga₅O₁₂ from the Materials Project", "solid Y₂SiO₅ from the Materials Project"]}}, "structure": {"cell": {"a": 5.536, "b": 7.545, "c": 5.256}, "sites": [["Y", "4c", 0.0671, 0.25, 0.4821], ["Ga", "4a", 0, 0, 0], ["O", "4c", 0.4651, 0.25, 0.6057], ["O", "8d", 0.197, 0.5543, 0.6952]], "relaxed_in": "r²SCAN", "starting_structure": "a calculated one from the Materials Cloud three-dimensional crystals database, as copied in the data set Massive Atomic Diversity"}, "ground_state": {"method": "r²SCAN", "program": "our DFT code", "energy_above_hull_meV_per_atom": 31, "magnetic_order": "none"}, "notes_on_the_results": {"notes": ["Aligned by the mean electrostatic potential, HSE06's valence-band top lies 0.78 eV below r²SCAN's, and its conduction-band bottom 0.24 eV above r²SCAN's, whose gap is 4.80 eV with the supercell's settings. Unless it is said below, a deep level stays put while those edges move, so its depth changes by that edge's shift.", "The level (+1/0) is shallow: no deeper state of its electron was found by a search that began in PBEsol, and a hydrogen-like model with a calculated band mass of 0.47 free-electron masses binds it by roughly 0.018 eV.", "At a charge of +1, it has 6 O at 1.82 to 1.86 Å, where Ga had 6 O at 1.98 to 2.01 Å.", "These energies put the crystal 31 meV per atom above its competing phases of other formulas, so it is taken as level with them, which narrows the chemical potentials' range or fixes them.", "At a charge of −1 the extra electrons spread widely from each of the search's usual starting structures that settled in PBEsol, whose conduction band lies too low. So four distorted starting structures were relaxed again at a k-point where that band lies 0.47 eV higher. The lowest structure that kept those electrons localised was relaxed in r²SCAN at the usual k-point, and kept them there too.", "With the Fermi level at the valence-band top, the formation energy is 10.11 eV at a charge of −1. By these runs that charge is never stable, and in a larger cell the defect may not keep it.", "O₂ is taken as no richer than at 1000 K and 1 bar, and all else is at 0 K. With the Fermi level less than 2.53 eV above the valence-band top its energy is below zero, so it would form until it had pushed the Fermi level back.", "Only the nearest neighbours are listed, so longer bonds may be left out. HSE06 often makes so wide a gap too narrow, by a few tenths of an eV or, in the widest, by over 2 eV, so levels may lie further from one edge or both than is given, and one just inside the true gap may be missed. The edges' error also passes into the formation energies of charged states, and of those with a shallow or localised carrier."]}, "run_times": {"this_property": ["Our DFT code, r²SCAN single point (20 atoms, 54 k-points): 10 s on 4 vCPUs (AMD EPYC).", "Our DFT code, HSE06 single point with band energies (20 atoms, 24 k-points, bands at 2 k-points): 43 s on 16 vCPUs (AMD EPYC).", "Our DFT code, r²SCAN single point with band energies (20 atoms, 96 k-points, bands at 4 k-points): 16 s on 4 vCPUs (AMD EPYC).", "Our DFT code, r²SCAN DFPT Γ-point phonons, permittivity and Born charges with their ground state (20 atoms, 54 k-points, further k-points of its own for the field's response): 30 s on 16 vCPUs (AMD EPYC).", "pydefect, finite-size charge corrections, 10 runs: 2 to 3 s each on 4 vCPUs (AMD EPYC), summing to 29 s.", "Its runs, timed or not, include those on the perfect crystal, and any on an element, but not those behind its hull of competing phases."]}}